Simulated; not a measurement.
{"formula": "Tl3Bi2InS6", "space_group": "C2/m", "property": "spin–orbit splittings at the band edges", "method": {"name": "r²SCAN with spin–orbit coupling", "program": "dft", "known_error": "In our tests on 11 semiconductors with no atom heavier than tellurium, r²SCAN's split-off energies were typically 5% under the measured ones (in Carrier and Wei, arXiv:cond-mat/0403409), while its gaps are usually too narrow, and its spin splittings have had only one test against measurement (Sakano et al., arXiv:1205.3005)."}, "notes": ["The bands, and so the gap, were made self-consistent with spin–orbit coupling, with no atom moved.", "The crystal has an inversion, which with time reversal keeps every level twofold, so no band's spins are split.", "Coordinates of k are in the reciprocal axes of the conventional cell.", "The remaining notes are on the crystal's structure and ground state.", "The ground state's two gaps alone don't show whether spin–orbit coupling has inverted the bands.", "Without spin–orbit coupling, the gap in r²SCAN+rVV10 of a compound of Pb, Bi or Po can be far wider than the real one, as it is in PbTe and Bi₂Te₃.", "With spin–orbit coupling a gap in r²SCAN+rVV10 is usually too narrow, unless the bands are inverted, so it needn't be nearer the real one than the gap without."], "caution": "Some of these results are doubtful; see the notes after them.", "values": {"r²SCAN_gap_without_the_coupling_eV": 1.19, "r²SCAN_gap_with_the_coupling_eV": 0.86, "valence_top_at": "near k = (0.1, 0.31, 0.41)", "conduction_bottom_at": "zone-boundary point k = (0.5, 0.5, −0.5)", "valence_spin_splitting_meV": 0, "valence_spin_splitting_coefficient_α_eV_Å": 0, "conduction_spin_splitting_meV": 0, "conduction_spin_splitting_coefficient_α_eV_Å": 0}, "structure": {"cell": {"a": 6.971, "b": 12.025, "c": 7.738, "beta": 107.4}, "sites": [["Tl", "2a", 0, 0, 0], ["Tl", "4g", 0, 0.3295, 0], ["Bi", "4h", 0, 0.1664, 0.5], ["In", "2d", 0, 0.5, 0.5], ["S", "4i", 0.2551, 0, 0.7111], ["S", "8j", 0.2244, 0.3427, 0.7031]], "relaxed_in": "r²SCAN+rVV10", "starting_structure": "a calculated one from the Alexandria database"}, "ground_state": {"method": "r²SCAN+rVV10", "program": "dft", "energy_above_hull_meV_per_atom": 7, "magnetic_order": "none"}, "notes_on_the_results": {"notes": ["In so narrow a gap the coupling may have inverted the bands, which this calculation doesn't check.", "Without the coupling, neither edge is a threefold level that lies clear of the other bands, so no split-off energy is given."]}, "run_times": {"this_property": ["r²SCAN single point, 2 runs (12 atoms): 9 s (32 k-points) and 24 s (135 k-points) on 4 vCPUs (Intel Xeon).", "r²SCAN single point with band energies (12 atoms, 32 k-points, bands at 78 k-points): 7 s on 16 vCPUs (AMD EPYC).", "r²SCAN single point with band energies, 2 runs (12 atoms, 32 k-points): 16 s (bands at 17 k-points) and 25 s (bands at 46 k-points) on 4 vCPUs (Intel Xeon).", "r²SCAN+SOC single point with band energies (12 atoms, 32 k-points, with a search for the band edges over many further k-points): 17 s on 16 vCPUs (Intel Xeon).", "Together these used 11 vCPU-minutes."]}}